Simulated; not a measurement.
{"formula": "Np2Zr2O5Se2", "space_group": "I4/mmm", "property": "refractive index and optical absorption", "method": {"name": "r²SCAN by independent particles, moved to HSE06's gap, without excitons, local fields, phonons or spin–orbit coupling", "program": "dft", "known_error": "We have no test on magnets, and in our tests on 54 other crystals with direct gaps over 1.2 eV, it missed the refractive index measured below the gap by 3% on average."}, "notes": ["In a magnet one shift for all transitions is crude, and those within an ion's own shell, which colour many such crystals, are missing. Its magnetic order, with its orbitals, has less symmetry than the given structure, and so adds to any difference between polarisations. Domains, or warmth, would average that part out. With Np, spin–orbit coupling could lower the edge by anything from almost nothing to about 1.2 eV, and no value from this spectrum is corrected for that. If p, d or f levels of Np form a band edge, spin–orbit coupling mixes them, which can brighten a weak or forbidden transition, though not one that parity forbids, and can shrink the spread between polarisations. r²SCAN misplaces the f levels of Np, so the transitions from or to them are unreliable.", "Spin–orbit coupling, which is left out, splits a partly filled f shell, and may change the gap and this spectrum markedly.", "The onsets share the error of HSE06's gap. We have no test on such magnets, and in our tests on four magnetic dioxides of actinides HSE06 missed the measured gap by 0.3 eV on average.", "Coordinates of k are in the reciprocal axes of the conventional cell.", "The remaining notes are on the crystal's structure and ground state.", "A partly filled 5f shell has several states in r²SCAN, and a calculation can end in one that is up to 0.1 eV per atom above the lowest, with another gap and another ranking of the magnetic orders.", "The ground state's moments on neptunium are the spins alone, without the orbital moments that spin–orbit coupling brings. The real moments on neptunium, and their order, may be quite different, or they may vanish.", "r²SCAN puts the filled 5f levels of neptunium too high and the empty ones too low, so the real gap may be much wider than r²SCAN's, as it was by 1.5 to 2 eV in our tests of three dioxides.", "With spin–orbit coupling a gap in r²SCAN is usually too narrow, so it needn't be nearer the real one than the gap without.", "r²SCAN can choose the wrong magnetic order, or give one to a crystal that really has none."], "caution": "Some of these results are doubtful; see the notes after them.", "structure": {"cell": {"a": 4.039, "c": 24.627}, "sites": [["Np", "4e", 0, 0, 0.334], ["Zr", "4e", 0, 0, 0.0793], ["O", "2a", 0, 0, 0], ["O", "8g", 0, 0.5, 0.1013], ["Se", "4e", 0, 0, 0.2055]], "relaxed_in": "r²SCAN", "starting_structure": "a calculated one from the Alexandria database"}, "values": {"refractive_index_at_long_wavelengths": 2.47, "electronic_permittivity": 6.08, "refractive_index_at_589_nm": 2.54, "refractive_index_at_589_nm_by_polarisation": {"across c": 2.55, "along c": 2.54}, "birefringence_at_long_wavelengths": 0.137, "birefringence_at_589_nm": 0.131, "abbe_number": null, "onset_of_direct_absorption_at_1_per_μm_eV": 1.56, "onset_above_band_gap_eV": 0.0, "onset_of_direct_absorption_at_10_per_μm_eV": 2.37, "direct_absorption_at_589_nm_per_μm": 7.1, "efficiency_of_an_ideal_solar_cell_0.5_μm_thick_by_direct_absorption_percent": 30.8}, "ground_state": {"method": "r²SCAN", "program": "dft", "energy_above_hull_meV_per_atom": 21, "magnetic_order": "ferromagnetic", "kind_of_order_is_decided_in_this_method": false}, "notes_on_the_results": {"notes": ["Every transition is moved up by 0.64 eV, which makes the least direct gap 1.56 eV, as in HSE06. That is also its band gap.", "The transition across r²SCAN's least direct gap, at a point near k = (0.08, 0, 0.13), is weak: its Kane energy 2|p|²/m is 0.29 eV, as a mean over polarisations (0.44 across c and 0.00 along c). The first transition at that point whose mean Kane energy is 1 eV or more lies 2.31 eV higher.", "Some polarisation reaches 1 per μm at 1.56 eV, and at 1.86 eV all of them do, a spread of 0.29 eV. By axis, it is first reached at 1.56 eV across c and 1.85 eV along c.", "Up to 9 eV, the mean ε₂, smoothed by 0.1 eV, has peaks of 1.9 at 2.4 eV and 9.4 at 7.6 eV.", "Light of 589 nm lies above the direct gap, so the index there is the real part of a complex one, which we haven't tested and which can change fast with the wavelength. The mean index doesn't rise from 656 nm to 486, where it is 2.64 and 2.41, so it has no Abbe number.", "Sunlight (AM1.5G) offers 26.8 mA/cm² above the band gap of 1.56 eV, of which a film 500 nm thick on a mirror, with no reflection at its front, absorbs 26.4. With only the radiative loss of a perfect absorber with that gap, a film's efficiency would be 30.8%.", "The order of its spins splits polarisations that the given structure makes alike, so the spread of the onsets is unsure, and the birefringence may owe something to that order.", "The remaining notes are on the crystal's structure and ground state.", "A distortion to a lower symmetry strains the crystal by up to 0.4% and shifts atoms by up to 0.03 Å, which is averaged out in the structure that is given."]}, "run_times": {"this_property": ["HSE06 single point with band energies, 2 runs (11 atoms, 35 k-points, bands at 9 k-points, spin-polarised): 4.8 to 6.8 min each on 16 vCPUs (Intel Xeon).", "PBEsol+U single point, 2 runs (11 atoms, 20 k-points, spin-polarised): 21 to 40 s each on 4 vCPUs (Intel Xeon).", "PBEsol+U search for the lowest filling of the orbitals (11 atoms, 20 k-points, spin-polarised, light settings): 36 s on 4 vCPUs (Intel Xeon).", "r²SCAN single point with independent-particle optics, 2 runs (11 atoms, 200 k-points, spin-polarised): 50 s (1 k-point for the optics, 50 empty bands) and 9.3 min (75 empty bands, k·p interpolation between the k-points) on 16 vCPUs (Intel Xeon).", "Together these used 5.9 vCPU-hours."]}}